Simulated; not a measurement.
{"subject": "A step of wet etching: the Si–O bond of Si(OSiH₃)(OH)₂–OSiH₃, attacked in water by H₃PO₄, with 2 further water molecules", "context": "The cluster is a free molecule that stands for one site of SiO₂, with no lattice to hold it. The etchant is met in hot phosphoric acid. Clusters and etchants are crossed systematically, so this needn't be a workable etch, and one step's rate isn't a film's etch rate.", "cluster_smiles": "O[Si:1](O)(O[SiH3])[O:2][SiH3]", "etchant_smiles": "[OH:3]P(O)(O)=O", "numbered_atoms": "1 is the centre, 2 leaves it, and 3 or an atom like it attacks. Protons on N, O, S and halogens are free to move, so the names are of the starting forms.", "total_charge": 0, "method": {"search": "A learned potential (OrbMol-v2), with a correction for the solvent that we fitted to DFT, searched at random for the complexes, intermediates and saddles, with protons passing directly or by way of the other molecules. It kept only paths on which the named etchant breaks the named bond, though a water may bind the centre too, and which leave the cluster's other bonds whole. So an attack by another of the molecules, on another bond or on a capping group may be faster. Most of that search ran on a quicker network that we taught to copy the potential, which then refined the lowest. All structures are closed shells, so no path by way of radicals, or of the solid's own electrons and holes, was searched.", "structures_and_vibrations": "B3LYP-D4 in PySCF, in a C-PCM continuum of water with SMD's radii (but at least 2 Å for metals), then converged the lowest candidates, followed each saddle downhill to both its ends by relaxations in short steps, and gave the vibrations, by differences of its forces. Its basis is def2-SVP on H to F, and def2-TZVP on heavier atoms without the main groups' f functions, with diffuse functions on N, chalcogens and halogens. Every structure, vibration and energy here is from DFT or beyond. ", "energies": "Final energies are single points by PySCF, in the def2-TZVPD basis with density fitting, in SMD's continuum of water at 25 °C, with SMD18's radii for Br and I and at least 2 Å for each metal. Elements past Kr have def2's scalar-relativistic core potentials, and there is no other relativity, no spin–orbit coupling and no counterpoise correction. The second continuum is C-PCM, with 1.2 times the van der Waals radii (1.32 Å for H, and at least 2.4 Å for metals) and no surface tensions. The values in a vacuum are on the same structures. There most ions with two or more negative charges don't bind their last electrons, which only the basis holds in. CCSD(T) is a composite estimate of its basis limit in a vacuum, with ωB97M-V's solvation energy added: Hartree–Fock in quadruple zeta, MP2's correlation extrapolated from triple and quadruple zeta (both by PySCF), and Psi4's DLPNO-CCSD(T) less its local MP2 in triple zeta, with its normal cut-offs, but for a tight one on pairs and looser ones on triples. The bases are jun-cc-pV(n+d)Z for H, B to F and Al to Cl, cc-pwCVnZ for the d block, and aug-cc-pwCVnZ less its highest diffuse shell for the heavier p block, with core potentials from Cu on. The d block's outer cores and the heavier p block's d shells are correlated, and other cores are frozen. On 14 small reactions of ours, the local approximation was 0.014 eV (0.6% of their mean size) from canonical CCSD(T) on average, and at most 0.04 eV (3%), and bound every complex a little too weakly.", "charges_and_bond_orders": "Charges, Wiberg's bond orders (both in intrinsic atomic orbitals) and frontier levels are ωB97M-V's in SMD. Atoms are numbered by their lines in that point's own structure, and angles are in degrees.", "free_energies": "A free energy adds to each method's energy the zero-point and thermal terms of a rigid rotor and harmonic oscillator, with Grimme's free-rotor entropy for soft modes, at 1 mol/L. Each state is the lowest arrangement that was found for it, with no symmetry number or entropy of conformers, so values are for one bond. Changes of conformer and of hydrogen bonds, the moves of protons away from an intermediate's centre or within the reactants' and products' complexes, and a metal's uptake of water are all taken to be fast.", "barriers_and_rates": "The barrier is the largest rise in free energy along the path, from the separate reactants, their complex, or any intermediate that is reached before that rise's top. B3LYP-D4, with estimated thermal terms, judges which minima off the path are so reached. But where such a minimum seemed deep enough to raise the barrier, and its way in lay within about 30 kJ/mol of that top, ωB97M-V at 25 °C settles it for all methods. Every method's barrier is along the path that is lowest by ωB97M-V, which needn't be its own lowest. Rates are Eyring's, with no tunnelling or recrossing. The continuum is that of pure water at 25 °C at every temperature, which is a rough stand-in for a hot or concentrated bath, and its own entropy is counted in the energy. Bringing molecules together costs a gas's entropy here, so a barrier from the separate reactants probably grows too fast with temperature, by roughly 15 kJ/mol in 100 K, and these rates give no reliable activation energy."}, "known_errors": "These calculations missed their check against measurements, in every method. On 31 measured rates of molecules in water, ωB97M-V's barriers are 13 kJ/mol (17%) off on average, which is over a hundredfold in rate. It orders 49 of 53 clearly different pairs of molecules' rates rightly, but its differences are about as far off as the measured ones are large. Against 19 etch rates of Si, Ge and their compounds, each taken as one site's barrier, it's 27 kJ/mol (30%) off, and orders only 16 of 21 clear pairs rightly, so it doesn't predict selectivities. Its 22 activation energies are 30 kJ/mol (51%) too low on average. No molecule tested an oxidation, fluoride's attack on Si, or any bond of Si or Ge but Si–O, and nothing tested HfO₂, ZrO₂, a low-k film or any III–V compound but AlN. For Si–O bonds, ωB97M-V's barriers are 13 kJ/mol (19%) too high on average for four methylsiloxanes with H₃O⁺ and OH⁻, but 30 (30%) too low against six etch rates of silica. In our own tests, three new searches in place of the one, with an earlier and less thorough way of following them up, moved 102 barriers by 4 kJ/mol (6%) on average, 13 of them by over 10, and by at most 26. Converging and vibrating the structures again in a triple-zeta basis on every atom moved 21 smaller cases' barriers by 1.2 kJ/mol (1.4%) on average, and by at most 4. The forces leave out the grid's response. Adding it, on a finer grid, moved 34 structures' free energies by 0.3 kJ/mol on average (0.4% of a typical barrier), and by at most 3.", "separate_reactants": {"about": "The zero of every level is the cluster alone at 1 mol/L, and the etchant together with its waters at 1 mol/L, each in the continuum. The etchant's waters are arranged as in a further search, for forms with fewer hydrogen bonds, whose softer vibrations lower the free energy. ", "cluster": {"centre": "Si2", "centre's_charge": 1.96, "centre's_neighbours": [{"atoms": "Si2–O6", "group": "O(Si), which leaves", "length_ang": 1.619, "bond_order": 0.73, "charge": -1.02, "hydrogen_bonds_accepted": 0}, {"atoms": "Si2–O1", "group": "OH", "length_ang": 1.633, "bond_order": 0.76, "charge": -0.91, "hydrogen_bonds_accepted": 0, "angle_from_the_leaving_atom": 105}, {"atoms": "Si2–O3", "group": "OH", "length_ang": 1.636, "bond_order": 0.75, "charge": -0.91, "hydrogen_bonds_accepted": 0, "angle_from_the_leaving_atom": 112}, {"atoms": "Si2–O4", "group": "O(Si)", "length_ang": 1.619, "bond_order": 0.72, "charge": -1.02, "hydrogen_bonds_accepted": 0, "angle_from_the_leaving_atom": 111}], "highest_filled_eV": -11.099, "lowest_empty_eV": 0.637, "imaginary_modes_counted_as_real_per_cm": ["16i"]}, "etchant_with_its_waters": {"molecules": "H₃PO₄ + 2 H₂O", "highest_filled_eV": -11.094}}, "mechanism": "associative: the centre takes a new group, and the bond breaks afterwards", "lowest_path_found": [{"point": "the reactants' complex", "molecules": "Si₃H₈O₄ + H₃PO₄ + 2 H₂O", "free_energy_at_25_C_kJ_per_mol": {"ωB97M-V": 24.3, "PBE0-D3(BJ)": 18.2, "r²SCAN-D4": 18.4, "LC-ωPBE-D3(BJ)": 23.8, "ωB97M-V in C-PCM": 23.0}, "energy_without_thermal_terms_by_ωB97M-V_kJ_per_mol": -51.6, "centre": "Si2", "centre's_charge": 1.95, "centre's_neighbours": [{"atoms": "Si2–O6", "group": "O(Si), which leaves", "length_ang": 1.615, "bond_order": 0.75, "charge": -1.01, "hydrogen_bonds_accepted": 0}, {"atoms": "Si2–O1", "group": "OH", "length_ang": 1.644, "bond_order": 0.72, "charge": -0.87, "hydrogen_bonds_accepted": 1, "angle_from_the_leaving_atom": 110}, {"atoms": "Si2–O3", "group": "OH", "length_ang": 1.631, "bond_order": 0.74, "charge": -0.89, "hydrogen_bonds_accepted": 1, "angle_from_the_leaving_atom": 112}, {"atoms": "Si2–O4", "group": "O(Si)", "length_ang": 1.615, "bond_order": 0.74, "charge": -1.01, "hydrogen_bonds_accepted": 0, "angle_from_the_leaving_atom": 109}]}, {"point": "saddle 1", "what": "Between the two ends of its descents, Si2–O8 forms.", "unstable_mode_per_cm": "101i", "that_mode_mostly_changes": ["Si2–O8"], "free_energy_at_25_C_kJ_per_mol": {"ωB97M-V": 48.1, "PBE0-D3(BJ)": 47.3, "r²SCAN-D4": 44.0, "LC-ωPBE-D3(BJ)": 50.1, "ωB97M-V in C-PCM": 43.1}, "energy_without_thermal_terms_by_ωB97M-V_kJ_per_mol": -30.6, "centre": "Si2", "centre's_charge": 1.9, "centre's_neighbours": [{"atoms": "Si2–O6", "group": "O(Si), which leaves", "length_ang": 1.677, "bond_order": 0.65, "charge": -1.03, "hydrogen_bonds_accepted": 0}, {"atoms": "Si2–O1", "group": "OH", "length_ang": 1.666, "bond_order": 0.69, "charge": -0.86, "hydrogen_bonds_accepted": 1, "angle_from_the_leaving_atom": 98}, {"atoms": "Si2–O3", "group": "OH", "length_ang": 1.661, "bond_order": 0.71, "charge": -0.87, "hydrogen_bonds_accepted": 1, "angle_from_the_leaving_atom": 99}, {"atoms": "Si2–O4", "group": "O(Si)", "length_ang": 1.633, "bond_order": 0.71, "charge": -1.01, "hydrogen_bonds_accepted": 0, "angle_from_the_leaving_atom": 99}, {"atoms": "Si2–O8", "group": "O(P)", "length_ang": 2.202, "bond_order": 0.24, "charge": -0.99, "hydrogen_bonds_accepted": 0, "angle_from_the_leaving_atom": 179}], "other_imaginary_modes_counted_as_real_per_cm": ["40i"]}, {"point": "intermediate 1", "what": "an adduct", "molecules": "Si₃H₁₁PO₈ + 2 H₂O", "free_energy_at_25_C_kJ_per_mol": {"ωB97M-V": 44.4, "PBE0-D3(BJ)": 40.6, "r²SCAN-D4": 37.3, "LC-ωPBE-D3(BJ)": 43.2, "ωB97M-V in C-PCM": 39.0}, "energy_without_thermal_terms_by_ωB97M-V_kJ_per_mol": -34.1, "centre": "Si2", "centre's_charge": 1.88, "centre's_neighbours": [{"atoms": "Si2–O6", "group": "O(Si), which leaves", "length_ang": 1.714, "bond_order": 0.6, "charge": -1.04, "hydrogen_bonds_accepted": 0}, {"atoms": "Si2–O1", "group": "OH", "length_ang": 1.684, "bond_order": 0.67, "charge": -0.86, "hydrogen_bonds_accepted": 1, "angle_from_the_leaving_atom": 94}, {"atoms": "Si2–O3", "group": "OH", "length_ang": 1.678, "bond_order": 0.68, "charge": -0.87, "hydrogen_bonds_accepted": 1, "angle_from_the_leaving_atom": 94}, {"atoms": "Si2–O4", "group": "O(Si)", "length_ang": 1.653, "bond_order": 0.68, "charge": -1.01, "hydrogen_bonds_accepted": 0, "angle_from_the_leaving_atom": 95}, {"atoms": "Si2–O8", "group": "O(P)", "length_ang": 1.926, "bond_order": 0.39, "charge": -0.96, "hydrogen_bonds_accepted": 0, "angle_from_the_leaving_atom": 178}], "imaginary_modes_counted_as_real_per_cm": ["47i"]}, {"point": "saddle 2", "what": "Between the two ends of its descents, H27 moves from O14 to O6.", "unstable_mode_per_cm": "537i", "that_mode_mostly_changes": ["O6–H27", "O14–H27"], "free_energy_at_25_C_kJ_per_mol": {"ωB97M-V": 71.8, "PBE0-D3(BJ)": 67.9, "r²SCAN-D4": 63.8, "LC-ωPBE-D3(BJ)": 68.2, "ωB97M-V in C-PCM": 75.6}, "energy_without_thermal_terms_by_ωB97M-V_kJ_per_mol": -7.7, "centre": "Si2", "centre's_charge": 1.88, "centre's_neighbours": [{"atoms": "Si2–O6", "group": "OH(Si), which leaves", "length_ang": 1.826, "bond_order": 0.46, "charge": -0.9, "hydrogen_bonds_accepted": 0}, {"atoms": "Si2–O1", "group": "OH", "length_ang": 1.671, "bond_order": 0.7, "charge": -0.87, "hydrogen_bonds_accepted": 1, "angle_from_the_leaving_atom": 91}, {"atoms": "Si2–O3", "group": "OH", "length_ang": 1.67, "bond_order": 0.7, "charge": -0.87, "hydrogen_bonds_accepted": 1, "angle_from_the_leaving_atom": 89}, {"atoms": "Si2–O4", "group": "O(Si)", "length_ang": 1.651, "bond_order": 0.67, "charge": -1.01, "hydrogen_bonds_accepted": 0, "angle_from_the_leaving_atom": 88}, {"atoms": "Si2–O12", "group": "O(P)", "length_ang": 1.808, "bond_order": 0.48, "charge": -0.98, "hydrogen_bonds_accepted": 0, "angle_from_the_leaving_atom": 178}], "other_changing_bonds": [{"atoms": "O6–H27", "length_ang": 1.206, "bond_order": 0.41}, {"atoms": "O14–H27", "length_ang": 1.21, "bond_order": 0.42}]}, {"point": "intermediate 2", "what": "an adduct", "molecules": "Si₃H₁₁PO₈ + 2 H₂O", "free_energy_at_25_C_kJ_per_mol": {"ωB97M-V": 64.4, "PBE0-D3(BJ)": 63.4, "r²SCAN-D4": 62.5, "LC-ωPBE-D3(BJ)": 61.9, "ωB97M-V in C-PCM": 65.8}, "energy_without_thermal_terms_by_ωB97M-V_kJ_per_mol": -16.7, "centre": "Si2", "centre's_charge": 1.89, "centre's_neighbours": [{"atoms": "Si2–O6", "group": "OH(Si), which leaves", "length_ang": 1.957, "bond_order": 0.36, "charge": -0.84, "hydrogen_bonds_accepted": 0}, {"atoms": "Si2–O1", "group": "OH", "length_ang": 1.661, "bond_order": 0.71, "charge": -0.87, "hydrogen_bonds_accepted": 1, "angle_from_the_leaving_atom": 88}, {"atoms": "Si2–O3", "group": "OH", "length_ang": 1.66, "bond_order": 0.71, "charge": -0.87, "hydrogen_bonds_accepted": 1, "angle_from_the_leaving_atom": 89}, {"atoms": "Si2–O4", "group": "O(Si)", "length_ang": 1.643, "bond_order": 0.68, "charge": -1.01, "hydrogen_bonds_accepted": 0, "angle_from_the_leaving_atom": 84}, {"atoms": "Si2–O11", "group": "O(P)", "length_ang": 1.742, "bond_order": 0.54, "charge": -0.98, "hydrogen_bonds_accepted": 0, "angle_from_the_leaving_atom": 178}], "imaginary_modes_counted_as_real_per_cm": ["44i"]}, {"point": "saddle 3", "what": "Between the two ends of its descents, Si2–O6 breaks.", "unstable_mode_per_cm": "82i", "that_mode_mostly_changes": ["Si2–O6"], "free_energy_at_25_C_kJ_per_mol": {"ωB97M-V": 63.1, "PBE0-D3(BJ)": 63.1, "r²SCAN-D4": 62.5, "LC-ωPBE-D3(BJ)": 63.5, "ωB97M-V in C-PCM": 60.8}, "energy_without_thermal_terms_by_ωB97M-V_kJ_per_mol": -11.2, "note": "By ωB97M-V, with the thermal terms, it lies under a neighbouring minimum, and so is no barrier from that side.", "centre": "Si2", "centre's_charge": 1.92, "centre's_neighbours": [{"atoms": "Si2–O6", "group": "OH(Si), which leaves", "length_ang": 2.338, "bond_order": 0.18, "charge": -0.88, "hydrogen_bonds_accepted": 0}, {"atoms": "Si2–O1", "group": "OH", "length_ang": 1.643, "bond_order": 0.73, "charge": -0.87, "hydrogen_bonds_accepted": 1, "angle_from_the_leaving_atom": 82}, {"atoms": "Si2–O3", "group": "OH", "length_ang": 1.641, "bond_order": 0.74, "charge": -0.87, "hydrogen_bonds_accepted": 1, "angle_from_the_leaving_atom": 82}, {"atoms": "Si2–O4", "group": "O(Si)", "length_ang": 1.619, "bond_order": 0.72, "charge": -1.01, "hydrogen_bonds_accepted": 0, "angle_from_the_leaving_atom": 80}, {"atoms": "Si2–O11", "group": "O(P)", "length_ang": 1.688, "bond_order": 0.61, "charge": -0.97, "hydrogen_bonds_accepted": 0, "angle_from_the_leaving_atom": 179}]}, {"point": "the products' complex", "molecules": "Si₂H₇PO₇ + SiH₄O + 2 H₂O", "free_energy_at_25_C_kJ_per_mol": {"ωB97M-V": 26.7, "PBE0-D3(BJ)": 18.8, "r²SCAN-D4": 19.9, "LC-ωPBE-D3(BJ)": 24.8, "ωB97M-V in C-PCM": 27.0}, "energy_without_thermal_terms_by_ωB97M-V_kJ_per_mol": -42.7, "centre": "Si2", "centre's_charge": 1.96, "centre's_neighbours": [{"atoms": "Si2–O6", "group": "OH(Si), which leaves", "length_ang": 3.465, "bond_order": 0, "charge": -0.9, "hydrogen_bonds_accepted": 1}, {"atoms": "Si2–O1", "group": "OH", "length_ang": 1.626, "bond_order": 0.76, "charge": -0.9, "hydrogen_bonds_accepted": 1}, {"atoms": "Si2–O3", "group": "OH", "length_ang": 1.621, "bond_order": 0.78, "charge": -0.9, "hydrogen_bonds_accepted": 0}, {"atoms": "Si2–O4", "group": "O(Si)", "length_ang": 1.608, "bond_order": 0.76, "charge": -1.01, "hydrogen_bonds_accepted": 0}, {"atoms": "Si2–O8", "group": "O(P)", "length_ang": 1.659, "bond_order": 0.65, "charge": -0.98, "hydrogen_bonds_accepted": 0}]}], "barrier": {"at_25_C_kJ_per_mol": {"ωB97M-V": 71.8, "PBE0-D3(BJ)": 67.9, "r²SCAN-D4": 63.8, "LC-ωPBE-D3(BJ)": 68.2, "ωB97M-V in C-PCM": 75.6}, "range_over_the_methods_kJ_per_mol": 11.8, "that_range_as_percent_of_ωB97M-V's_barrier": 16, "by_ωB97M-V_it_runs": "from the separate reactants to saddle 2", "its_parts_by_ωB97M-V_kJ_per_mol": {"energy_in_a_vacuum": -8.5, "the_continuum": 0.8, "zero_point_energy": 10.9, "thermal_enthalpy": -8.2, "minus_T_times_entropy": 76.7}, "the_same_rise_by_the_structures'_B3LYP-D4_kJ_per_mol": 70.2}, "rates": [{"celsius": 25, "barrier_by_ωB97M-V_kJ_per_mol": 71.8, "log10_of_the_rate_per_second_with_1_mol_per_L_of_etchant": {"ωB97M-V": 0.2, "PBE0-D3(BJ)": 0.9, "r²SCAN-D4": 1.6, "LC-ωPBE-D3(BJ)": 0.8, "ωB97M-V in C-PCM": -0.4}, "log10_of_the_dilute_rate_constant_from_the_separate_reactants_by_ωB97M-V_L_per_mol_s": 0.2}, {"celsius": 80, "barrier_by_ωB97M-V_kJ_per_mol": 85.1, "log10_of_the_rate_per_second_with_1_mol_per_L_of_etchant": {"ωB97M-V": 0.3, "PBE0-D3(BJ)": 0.9, "r²SCAN-D4": 1.5, "LC-ωPBE-D3(BJ)": 0.8, "ωB97M-V in C-PCM": -0.3}}, {"celsius": 160, "barrier_by_ωB97M-V_kJ_per_mol": 104.3, "log10_of_the_rate_per_second_with_1_mol_per_L_of_etchant": {"ωB97M-V": 0.4, "PBE0-D3(BJ)": 0.9, "r²SCAN-D4": 1.3, "LC-ωPBE-D3(BJ)": 0.8, "ωB97M-V in C-PCM": -0.1}}], "net_reaction": {"about": "That bond's reaction with the neutral reagent, between separate molecules in the continuum with no explicit water, each at 1 mol/L but for water, which is pure. Against eight measured equilibria, ωB97M-V's net reactions are 28 kJ/mol (109%) too favourable for the four in which HF replaces a borate's OH, and 6 (47%) off on average for the rest.", "smiles": "O=P(O)(O)O + O[Si](O)(O[SiH3])O[SiH3] >> O=P(O)(O)O[Si](O)(O)O[SiH3] + O[SiH3]", "free_energy_at_25_C_kJ_per_mol": {"ωB97M-V": 14.0, "PBE0-D3(BJ)": 14.1, "r²SCAN-D4": 15.2, "LC-ωPBE-D3(BJ)": 12.8, "CCSD(T)": 15.6, "ωB97M-V in C-PCM": 17.2}, "energy_without_thermal_terms_by_ωB97M-V_kJ_per_mol": 4.5}, "other_saddles_or_held_points": {"about": "These are the structures' own B3LYP-D4 energies, with no thermal terms, above the reactants' complex. None is on the paths above.", "list": [{"between": ["intermediate 1", "an adduct"], "is_a_saddle": true, "energy_kJ_per_mol": 47.5, "changing_bonds_ang": ["O–H 1.17", "O–H 1.25"]}, {"between": ["the reactants' complex", "an adduct"], "is_a_saddle": true, "energy_kJ_per_mol": 64.8, "changing_bonds_ang": ["O–H 1.35", "Si–O 2.13", "O–H 1.10"]}, {"between": ["an adduct", "an adduct"], "is_a_saddle": true, "energy_kJ_per_mol": 66.6, "changing_bonds_ang": ["O–H 1.14", "O–H 1.62", "O–H 1.29"]}, {"between": ["the products' complex", "an adduct"], "is_a_saddle": true, "energy_kJ_per_mol": 67.9, "changing_bonds_ang": ["Si–O 1.94", "O–H 1.20", "O–H 1.05", "O–H 1.57", "O–H 1.48", "O–H 1.02", "O–H 1.22"]}, {"between": ["the products' complex", "an adduct"], "is_a_saddle": true, "energy_kJ_per_mol": 68.6, "changing_bonds_ang": ["Si–O 1.94", "O–H 1.20", "O–H 1.58", "O–H 1.02", "O–H 1.22"]}]}, "starts_in_the_search": 10429, "series": ["Si–OSiH₃, with OH or OSiH₃ on the centre, in which what changes is the number of OSiH₃ groups on the centre", "Si(OSiH₃)–OSiH₃, with OH or F on the centre, in which what changes is the number of F groups on the centre", "Si(OSiH₃)(OH)₂–OSiH₃ with each etchant"], "structures_ang": {"the separate cluster": ["O -2.441 0.734 0.450", "Si -0.810 0.674 0.385", "O -0.113 2.071 0.872", "O -0.294 0.429 -1.129", "Si 0.935 0.482 -2.228", "O -0.396 -0.566 1.340", "Si 0.429 -1.984 1.510", "H -2.897 1.464 0.005", "H -0.295 2.407 1.763", "H 0.892 1.777 -2.947", "H 2.237 0.339 -1.533", "H 0.745 -0.633 -3.183", "H 1.373 -1.848 2.644", "H 1.174 -2.278 0.263", "H -0.540 -3.069 1.789"], "the reactants' complex": ["O -0.557 -1.521 -1.704", "Si -0.819 -1.138 -0.126", "O -1.324 0.412 -0.193", "O 0.520 -1.267 0.767", "Si 2.160 -1.235 0.946", "O -1.946 -2.118 0.488", "Si -2.432 -3.143 1.689", "O 0.694 0.139 -3.408", "P 0.842 1.542 -2.695", "O 1.413 2.539 -3.622", "O -0.591 1.996 -2.200", "O 1.676 1.211 -1.408", "O 1.542 2.832 0.573", "O -0.747 1.981 1.878", "H -0.524 -2.453 -1.970", "H -0.571 1.506 2.707", "H 2.584 0.110 1.393", "H 2.513 -2.235 1.979", "H 2.817 -1.585 -0.334", "H -3.166 -4.265 1.064", "H -3.323 -2.409 2.617", "H -1.248 -3.650 2.421", "H 0.259 -0.555 -2.840", "H -1.168 0.989 0.607", "H -0.960 1.429 -1.462", "H 0.727 2.601 1.079", "H 1.625 1.886 -0.638", "H 1.417 3.751 0.289", "H -1.413 2.651 2.102"], "saddle 1": ["O 0.617 1.631 -0.392", "Si -0.316 0.971 0.821", "O -1.961 0.950 0.593", "O 0.348 -0.210 1.733", "Si 0.829 -1.784 1.628", "O -0.228 2.238 1.916", "Si 0.338 2.438 3.444", "O -0.456 -0.673 -0.637", "P -0.277 -0.817 -2.117", "O 0.407 -2.135 -2.583", "O 0.607 0.373 -2.657", "O -1.627 -0.853 -2.895", "O -3.434 0.428 -1.631", "O 2.925 -2.417 -2.128", "H 0.949 2.522 -0.202", "H -2.945 0.617 -0.789", "H 1.426 -2.104 2.949", "H 1.867 -1.971 0.591", "H -0.310 -2.700 1.393", "H 0.115 3.854 3.825", "H 1.791 2.141 3.521", "H -0.381 1.561 4.402", "H -4.178 -0.140 -1.377", "H 1.407 -2.223 -2.392", "H 0.739 1.031 -1.909", "H 3.107 -2.218 -1.194", "H -2.397 -0.347 -2.427", "H -2.417 1.609 1.141", "H 3.456 -1.775 -2.627"], "intermediate 1": ["O 0.659 1.642 -0.203", "Si -0.424 0.754 0.732", "O -2.062 0.805 0.375", "O 0.144 -0.432 1.734", "Si 0.647 -1.995 1.625", "O -0.520 1.948 1.958", "Si -0.211 1.943 3.564", "O -0.328 -0.550 -0.681", "P -0.006 -0.626 -2.158", "O 0.792 -1.891 -2.554", "O 0.839 0.639 -2.550", "O -1.275 -0.720 -3.038", "O -3.250 0.457 -2.010", "O 3.234 -2.082 -1.830", "H 0.878 2.512 0.162", "H -2.874 0.636 -1.106", "H 1.020 -2.410 2.999", "H 1.841 -2.118 0.755", "H -0.425 -2.889 1.129", "H -0.511 3.301 4.085", "H 1.213 1.635 3.858", "H -1.062 0.966 4.292", "H -2.113 -0.213 -2.667", "H 1.775 -1.942 -2.255", "H 0.913 1.238 -1.737", "H 3.285 -2.011 -0.862", "H -3.414 1.329 -2.403", "H -2.539 1.423 0.949", "H 3.775 -1.347 -2.165"], "saddle 2": ["O -1.124 0.778 0.697", "Si -0.036 -0.304 0.034", "O 1.520 0.206 -0.295", "O -0.483 -1.847 -0.344", "Si -0.568 -3.304 0.428", "O -0.534 0.184 -1.653", "Si -1.058 -0.888 -2.837", "O 1.506 0.861 3.097", "P 0.390 -0.286 3.132", "O 0.604 -1.268 4.214", "O -1.007 0.449 3.309", "O 0.436 -0.834 1.697", "O 2.056 2.726 -1.283", "O -0.329 2.509 -2.272", "H -1.694 1.265 0.084", "H 2.141 0.061 0.435", "H 0.775 -3.760 0.855", "H -1.119 -4.263 -0.558", "H -1.471 -3.233 1.600", "H -1.278 -0.029 -4.026", "H -2.335 -1.529 -2.462", "H -0.023 -1.895 -3.150", "H 1.675 1.289 3.954", "H -0.987 3.047 -1.801", "H -1.310 0.785 2.423", "H 1.967 1.832 -0.873", "H -0.460 1.348 -1.959", "H 2.163 3.341 -0.541", "H 0.582 2.761 -1.904"], "intermediate 2": ["O 0.676 -0.837 -1.076", "Si 0.091 0.199 0.084", "O -1.003 -0.381 1.189", "O 0.377 1.813 -0.016", "Si 1.557 2.858 0.486", "O -1.403 0.606 -1.112", "Si -1.770 2.155 -1.696", "O 3.874 -0.408 1.852", "P 2.635 -1.066 1.386", "O 2.857 -1.827 0.007", "O 1.438 -0.107 1.145", "O 2.172 -2.140 2.441", "O -0.321 -2.845 2.221", "O -2.841 -1.397 -1.772", "H 0.209 -0.915 -1.921", "H -2.990 -1.461 -2.729", "H 1.199 4.185 -0.065", "H 1.600 2.926 1.965", "H 2.877 2.439 -0.038", "H -2.962 1.938 -2.547", "H -2.106 3.058 -0.579", "H -0.656 2.672 -2.511", "H -1.940 -0.290 0.963", "H 2.110 -1.645 -0.624", "H 1.218 -2.476 2.338", "H -0.476 -3.514 1.536", "H -0.687 -2.006 1.852", "H -3.729 -1.359 -1.380", "H -2.005 -0.176 -1.400"], "saddle 3": ["O 0.744 -0.687 -1.110", "Si 0.275 0.205 0.188", "O -0.905 -0.397 1.157", "O 0.378 1.816 0.077", "Si 1.392 3.059 0.487", "O -1.554 0.651 -1.198", "Si -1.905 2.188 -1.741", "O 4.046 -0.595 1.743", "P 2.756 -1.188 1.344", "O 2.843 -1.947 -0.048", "O 1.602 -0.143 1.171", "O 2.272 -2.229 2.412", "O -0.228 -2.875 2.236", "O -2.923 -1.449 -2.001", "H 0.186 -0.701 -1.901", "H -2.570 -2.242 -1.567", "H 0.817 4.290 -0.098", "H 1.467 3.180 1.961", "H 2.743 2.810 -0.068", "H -3.085 2.081 -2.634", "H -2.228 3.071 -0.599", "H -0.760 2.738 -2.500", "H -1.818 -0.257 0.862", "H 2.127 -1.681 -0.680", "H 1.304 -2.541 2.328", "H -0.402 -3.559 1.570", "H -0.610 -2.048 1.863", "H -3.858 -1.422 -1.743", "H -2.108 -0.126 -1.512"], "the products' complex": ["O -0.772 -1.223 1.456", "Si 0.390 -1.373 0.328", "O 0.210 -2.789 -0.440", "O 1.826 -1.227 1.037", "Si 3.097 -0.273 1.493", "O -3.013 -0.780 0.054", "Si -3.724 -1.873 -0.975", "O 0.233 -0.153 -0.786", "P -0.305 1.333 -0.873", "O 0.328 1.934 -2.156", "O 0.342 2.111 0.324", "O -1.789 1.372 -0.912", "O -0.528 1.377 2.648", "O 2.889 1.947 -2.352", "H -1.694 -1.147 1.092", "H 0.800 -3.036 -1.168", "H 3.511 0.573 0.350", "H 2.690 0.581 2.631", "H 4.204 -1.169 1.890", "H -3.933 -3.107 -0.186", "H -2.841 -2.150 -2.136", "H -5.026 -1.361 -1.470", "H -1.385 1.766 2.883", "H -2.653 0.068 -0.334", "H -0.022 1.895 1.255", "H 1.351 1.947 -2.216", "H -0.717 0.434 2.456", "H 3.283 1.473 -1.600", "H 3.248 2.848 -2.293"]}, "run_times": ["search by a learned potential (OrbMol-v2) plus a model of solvation (29 atoms): 776 s on 32 vCPUs (AMD EPYC).", "convergence of saddles, with the descents to their ends, by B3LYP-D4 in C-PCM water, in PySCF, 8 runs (29 atoms): 353 to 1,131 s each on 16 vCPUs (AMD EPYC, Intel Xeon).", "relaxation of the lowest candidates by B3LYP-D4 in C-PCM water, in PySCF, 4 runs (29 atoms): 595 to 910 s each on 16 vCPUs (AMD EPYC, Intel Xeon).", "vibrations by B3LYP-D4 in C-PCM water, in PySCF, 7 runs (29 atoms): 704 to 1,104 s each on 32 vCPUs (AMD EPYC, Intel Xeon).", "def2-TZVPD single points in PySCF, in four functionals in SMD water, and in ωB97M-V also in C-PCM and a vacuum, 12 runs (29 atoms): 697 to 1,029 s each on 8 vCPUs (AMD EPYC, Intel Xeon).", "search by a learned potential (OrbMol-v2) plus a model of solvation, 3 runs (14 to 17 atoms): 133 to 445 s each on 16 vCPUs (AMD EPYC).", "relaxation of the lowest candidates by B3LYP-D4 in C-PCM water, in PySCF, 4 runs (6 to 15 atoms): 17 to 315 s each on 4 vCPUs (AMD EPYC, Intel Xeon).", "vibrations by B3LYP-D4 in C-PCM water, in PySCF, 3 runs (14 to 17 atoms): 88 to 258 s each on 16 vCPUs (AMD EPYC).", "search by a learned potential (OrbMol-v2) plus a model of solvation, 2 runs (6 to 8 atoms): 18 to 161 s each on 4 vCPUs (AMD EPYC).", "vibrations by B3LYP-D4 in C-PCM water, in PySCF, 2 runs (6 to 8 atoms): 21 to 79 s each on 4 vCPUs (AMD EPYC).", "relaxation of the lowest candidates by B3LYP-D4 in C-PCM water, in PySCF (17 atoms): 330 s on 8 vCPUs (AMD EPYC).", "def2-TZVPD single points in PySCF, in four functionals in SMD water, and in ωB97M-V also in C-PCM and a vacuum, 5 runs (6 to 17 atoms): 39 to 459 s each on 4 vCPUs (AMD EPYC, Intel Xeon)."]}